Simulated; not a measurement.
{"formula": "RbGeBrF2", "space_group": "P2_1/m", "property": "spin–orbit splittings at the band edges", "method": {"name": "r²SCAN with spin–orbit coupling", "program": "dft", "known_error": "In our tests on 11 semiconductors with no atom heavier than tellurium, r²SCAN's split-off energies were typically 5% under the measured ones (in Carrier and Wei, arXiv:cond-mat/0403409), while its gaps are usually too narrow, and its spin splittings have had only one test against measurement (Sakano et al., arXiv:1205.3005)."}, "notes": ["The bands, and so the gap, were made self-consistent with spin–orbit coupling, with no atom moved.", "The crystal has an inversion, which with time reversal keeps every level twofold, so no band's spins are split.", "Coordinates of k are in the reciprocal axes of the conventional cell.", "The remaining notes are on the crystal's structure and ground state.", "The gap of a halide in r²SCAN+rVV10 is typically 25 to 35% too narrow, by our tests."], "structure": {"cell": {"a": 5.848, "b": 6.306, "c": 7.277, "beta": 111.62}, "sites": [["Rb", "2e", 0.151, 0.25, 0.3391], ["Ge", "2e", 0.3498, 0.25, 0.8891], ["Br", "2e", 0.759, 0.25, 0.8282], ["F", "4f", 0.2289, 0.0425, 0.7037]], "relaxed_in": "r²SCAN+rVV10", "starting_structure": "a calculated one, made by putting other elements into a structure from the Materials Project or the Crystallography Open Database and relaxing it with the learned potential PET-OMat"}, "values": {"r²SCAN_gap_without_the_coupling_eV": 4.09, "r²SCAN_gap_with_the_coupling_eV": 4.07, "valence_top_at": "near k = (0.47, 0.49, −0.01)", "conduction_bottom_at": "zone-boundary point k = (0.5, 0, −0.5)", "valence_spin_splitting_meV": 0, "valence_spin_splitting_coefficient_α_eV_Å": 0, "conduction_spin_splitting_meV": 0, "conduction_spin_splitting_coefficient_α_eV_Å": 0}, "ground_state": {"method": "r²SCAN+rVV10", "program": "dft", "energy_above_hull_meV_per_atom": 73, "magnetic_order": "none"}, "notes_on_the_results": {"notes": ["Without the coupling, neither edge is a threefold level that lies clear of the other bands, so no split-off energy is given."]}, "run_times": {"this_property": ["r²SCAN single point, 2 runs (10 atoms): 8 s (36 k-points) and 21 s (150 k-points) on 4 vCPUs (Intel Xeon).", "r²SCAN single point with band energies (10 atoms, 36 k-points, bands at 103 k-points): 6 s on 16 vCPUs (Intel Xeon).", "r²SCAN single point with band energies, 2 runs (10 atoms, 36 k-points): 10 s (bands at 40 k-points) and 13 s (bands at 15 k-points) on 4 vCPUs (Intel Xeon).", "r²SCAN+SOC single point with band energies (10 atoms, 36 k-points, with a search for the band edges over many further k-points): 15 s on 16 vCPUs (Intel Xeon).", "Together these used 9.1 vCPU-minutes."]}}